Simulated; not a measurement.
{"series": "Wet etching by H₃PO₄, with 3 further water molecules: Si–OH on a siloxane cage", "what_changes": "the cage", "about": "These values are gathered from the members' own records, and the series may have further members that aren't given here. A pair of members is compared in the methods that have both. The methods disagree on it if two put it in opposite orders, each by more than any stated margin, and it's otherwise too close to tell if one is within that margin. Signs are counted likewise. A percentage is null where the mean size is within the margin. Agreement between methods doesn't show that they're right.", "quantities": [{"quantity": "the free-energy barrier at 25 °C, in kJ/mol, as the largest rise from the separate reactants, their complex or an intermediate", "methods_and_checks": ["Each cluster is a free molecule, whose name gives the bond that breaks after a dash, or as atoms 1 and 2 of its SMILES, and one step's rate isn't a film's etch rate. The functionals' values are def2-TZVPD single points by PySCF 2.15.1, in SMD water unless another continuum is named, on B3LYP-D4's structures, which a learned potential proposed, and with B3LYP-D4's vibrations. Any CCSD(T) is Psi4 1.11's DLPNO, with MP2's correction to the basis limit and ωB97M-V's solvation. The separate reactants are the cluster alone, and the etchant with its waters, each at 1 mol/L but for water, which is pure. Every method's barrier is along the path whose top is the lowest found by ωB97M-V, though it may start from a minimum beside that path, and every method's highest free energy is on that same path, which needn't be the lowest by the other methods. These calculations missed their check against measurements. ωB97M-V's barriers are 13 kJ/mol (17%) off on average for molecules in water, and order 49 of 53 clearly different pairs rightly, but its differences are about as far off as the measured ones are large. Against films' etch rates it's 27 kJ/mol (30%) off for Si, Ge and their compounds, and 44 (54%) too low for metals' oxides. It orders only 24 of 35 clear pairs of films rightly, and wrongly makes nitride faster than silica in dilute HF, and Ge slower than Si in H₂O₂."], "members": [{"member": "Si–OH at a corner of the cage Si₄O₆, whose other corners bear H", "note": "Associative.", "ωB97M-V": 53.0, "PBE0-D3(BJ)": 50.4, "r²SCAN-D4": 48.4, "LC-ωPBE-D3(BJ)": 53.8, "ωB97M-V in C-PCM": 49.5}, {"member": "Si–OH at a bridgehead of the cage Si(OSiH₂O)₃SiH", "note": "Associative.", "ωB97M-V": 63.2, "PBE0-D3(BJ)": 64.4, "r²SCAN-D4": 62.6, "LC-ωPBE-D3(BJ)": 62.6, "ωB97M-V in C-PCM": 64.7}, {"member": "Si–OH at a corner of the cube Si₈O₁₂, whose other corners bear H", "note": "Associative.", "ωB97M-V": 73.3, "PBE0-D3(BJ)": 72.0, "r²SCAN-D4": 72.0, "LC-ωPBE-D3(BJ)": 69.6, "ωB97M-V in C-PCM": 77.9}], "agreement": {"margin": 4.0, "all methods": {"on_each_member's_sign": {"agree": 3, "disagree": 0}, "on_each_pair's_order": {"agree": 3, "disagree": 0}}, "PBE0-D3(BJ) against ωB97M-V": {"on_each_member's_sign": {"agree": 3, "disagree": 0}, "on_each_pair's_order": {"agree": 3, "disagree": 0}, "mean_difference": -0.9, "mean_absolute_difference_as_percent_of_the_mean_size": 2.7, "mean_absolute_difference_in_changes_between_members_as_percent_of_their_mean_size": 18.7}, "r²SCAN-D4 against ωB97M-V": {"on_each_member's_sign": {"agree": 3, "disagree": 0}, "on_each_pair's_order": {"agree": 3, "disagree": 0}, "mean_difference": -2.17, "mean_absolute_difference_as_percent_of_the_mean_size": 3.4, "mean_absolute_difference_in_changes_between_members_as_percent_of_their_mean_size": 19.7}, "LC-ωPBE-D3(BJ) against ωB97M-V": {"on_each_member's_sign": {"agree": 3, "disagree": 0}, "on_each_pair's_order": {"agree": 3, "disagree": 0}, "mean_difference": -1.17, "mean_absolute_difference_as_percent_of_the_mean_size": 2.7, "mean_absolute_difference_in_changes_between_members_as_percent_of_their_mean_size": 22.2}, "ωB97M-V in C-PCM against ωB97M-V": {"on_each_member's_sign": {"agree": 3, "disagree": 0}, "on_each_pair's_order": {"agree": 3, "disagree": 0}, "mean_difference": 0.867, "mean_absolute_difference_as_percent_of_the_mean_size": 5.1, "mean_absolute_difference_in_changes_between_members_as_percent_of_their_mean_size": 39.9}}}, {"quantity": "the path's highest free energy above the separate reactants at 25 °C, in kJ/mol", "methods_and_checks": ["Each cluster is a free molecule, whose name gives the bond that breaks after a dash, or as atoms 1 and 2 of its SMILES, and one step's rate isn't a film's etch rate. The functionals' values are def2-TZVPD single points by PySCF 2.15.1, in SMD water unless another continuum is named, on B3LYP-D4's structures, which a learned potential proposed, and with B3LYP-D4's vibrations. Any CCSD(T) is Psi4 1.11's DLPNO, with MP2's correction to the basis limit and ωB97M-V's solvation. The separate reactants are the cluster alone, and the etchant with its waters, each at 1 mol/L but for water, which is pure. Every method's barrier is along the path whose top is the lowest found by ωB97M-V, though it may start from a minimum beside that path, and every method's highest free energy is on that same path, which needn't be the lowest by the other methods. These calculations missed their check against measurements. ωB97M-V's barriers are 13 kJ/mol (17%) off on average for molecules in water, and order 49 of 53 clearly different pairs rightly, but its differences are about as far off as the measured ones are large. Against films' etch rates it's 27 kJ/mol (30%) off for Si, Ge and their compounds, and 44 (54%) too low for metals' oxides. It orders only 24 of 35 clear pairs of films rightly, and wrongly makes nitride faster than silica in dilute HF, and Ge slower than Si in H₂O₂."], "members": [{"member": "Si–OH at a corner of the cage Si₄O₆, whose other corners bear H", "ωB97M-V": 53.0, "PBE0-D3(BJ)": 50.4, "r²SCAN-D4": 48.4, "LC-ωPBE-D3(BJ)": 53.8, "ωB97M-V in C-PCM": 49.5}, {"member": "Si–OH at a bridgehead of the cage Si(OSiH₂O)₃SiH", "ωB97M-V": 63.2, "PBE0-D3(BJ)": 64.4, "r²SCAN-D4": 62.6, "LC-ωPBE-D3(BJ)": 62.6, "ωB97M-V in C-PCM": 64.7}, {"member": "Si–OH at a corner of the cube Si₈O₁₂, whose other corners bear H", "ωB97M-V": 73.3, "PBE0-D3(BJ)": 72.0, "r²SCAN-D4": 72.0, "LC-ωPBE-D3(BJ)": 69.6, "ωB97M-V in C-PCM": 77.9}], "agreement": {"margin": 4.0, "all methods": {"on_each_member's_sign": {"agree": 3, "disagree": 0}, "on_each_pair's_order": {"agree": 3, "disagree": 0}}, "PBE0-D3(BJ) against ωB97M-V": {"on_each_member's_sign": {"agree": 3, "disagree": 0}, "on_each_pair's_order": {"agree": 3, "disagree": 0}, "mean_difference": -0.9, "mean_absolute_difference_as_percent_of_the_mean_size": 2.7, "mean_absolute_difference_in_changes_between_members_as_percent_of_their_mean_size": 18.7}, "r²SCAN-D4 against ωB97M-V": {"on_each_member's_sign": {"agree": 3, "disagree": 0}, "on_each_pair's_order": {"agree": 3, "disagree": 0}, "mean_difference": -2.17, "mean_absolute_difference_as_percent_of_the_mean_size": 3.4, "mean_absolute_difference_in_changes_between_members_as_percent_of_their_mean_size": 19.7}, "LC-ωPBE-D3(BJ) against ωB97M-V": {"on_each_member's_sign": {"agree": 3, "disagree": 0}, "on_each_pair's_order": {"agree": 3, "disagree": 0}, "mean_difference": -1.17, "mean_absolute_difference_as_percent_of_the_mean_size": 2.7, "mean_absolute_difference_in_changes_between_members_as_percent_of_their_mean_size": 22.2}, "ωB97M-V in C-PCM against ωB97M-V": {"on_each_member's_sign": {"agree": 3, "disagree": 0}, "on_each_pair's_order": {"agree": 3, "disagree": 0}, "mean_difference": 0.867, "mean_absolute_difference_as_percent_of_the_mean_size": 5.1, "mean_absolute_difference_in_changes_between_members_as_percent_of_their_mean_size": 39.9}}}, {"quantity": "the free energy of the whole reaction with the neutral reagent, between separate molecules with no explicit water at 25 °C, in kJ/mol", "methods_and_checks": ["Each cluster is a free molecule, whose name gives the bond that breaks after a dash, or as atoms 1 and 2 of its SMILES, and one step's rate isn't a film's etch rate. The functionals' values are def2-TZVPD single points by PySCF 2.15.1, in SMD water unless another continuum is named, on B3LYP-D4's structures, which a learned potential proposed, and with B3LYP-D4's vibrations. Any CCSD(T) is Psi4 1.11's DLPNO, with MP2's correction to the basis limit and ωB97M-V's solvation. The separate reactants are the cluster alone, and the etchant with its waters, each at 1 mol/L but for water, which is pure.", "Against eight measured equilibria, ωB97M-V's net reactions are 28 kJ/mol (109%) too favourable for the four in which HF replaces a borate's OH, and 6 (47%) off on average for the rest."], "members": [{"member": "Si–OH at a corner of the cage Si₄O₆, whose other corners bear H", "ωB97M-V": 18.0, "PBE0-D3(BJ)": 16.6, "r²SCAN-D4": 18.6, "LC-ωPBE-D3(BJ)": 14.8, "CCSD(T)": 16.4, "ωB97M-V in C-PCM": 18.1}, {"member": "Si–OH at a bridgehead of the cage Si(OSiH₂O)₃SiH", "ωB97M-V": 16.3, "PBE0-D3(BJ)": 15.1, "r²SCAN-D4": 17.4, "LC-ωPBE-D3(BJ)": 12.6, "CCSD(T)": 14.9, "ωB97M-V in C-PCM": 17.2}, {"member": "Si–OH at a corner of the cube Si₈O₁₂, whose other corners bear H", "ωB97M-V": 15.8, "PBE0-D3(BJ)": 13.7, "r²SCAN-D4": 16.7, "LC-ωPBE-D3(BJ)": 11.0, "ωB97M-V in C-PCM": 17.3}], "agreement": {"margin": 4.0, "all methods": {"on_each_member's_sign": {"agree": 3, "disagree": 0}, "on_each_pair's_order": {"agree": 0, "disagree": 0, "too_close_to_tell": 3}}, "PBE0-D3(BJ) against ωB97M-V": {"on_each_member's_sign": {"agree": 3, "disagree": 0}, "on_each_pair's_order": {"agree": 0, "disagree": 0, "too_close_to_tell": 3}, "mean_difference": -1.57, "mean_absolute_difference_as_percent_of_the_mean_size": 9.4, "mean_absolute_difference_in_changes_between_members_as_percent_of_their_mean_size": null}, "r²SCAN-D4 against ωB97M-V": {"on_each_member's_sign": {"agree": 3, "disagree": 0}, "on_each_pair's_order": {"agree": 0, "disagree": 0, "too_close_to_tell": 3}, "mean_difference": 0.867, "mean_absolute_difference_as_percent_of_the_mean_size": 5.2, "mean_absolute_difference_in_changes_between_members_as_percent_of_their_mean_size": null}, "LC-ωPBE-D3(BJ) against ωB97M-V": {"on_each_member's_sign": {"agree": 3, "disagree": 0}, "on_each_pair's_order": {"agree": 0, "disagree": 0, "too_close_to_tell": 3}, "mean_difference": -3.9, "mean_absolute_difference_as_percent_of_the_mean_size": 23.4, "mean_absolute_difference_in_changes_between_members_as_percent_of_their_mean_size": null}, "ωB97M-V in C-PCM against ωB97M-V": {"on_each_member's_sign": {"agree": 3, "disagree": 0}, "on_each_pair's_order": {"agree": 0, "disagree": 0, "too_close_to_tell": 3}, "mean_difference": 0.833, "mean_absolute_difference_as_percent_of_the_mean_size": 5.0, "mean_absolute_difference_in_changes_between_members_as_percent_of_their_mean_size": null}, "CCSD(T) against ωB97M-V": {"on_each_member's_sign": {"agree": 2, "disagree": 0}, "on_each_pair's_order": {"agree": 0, "disagree": 0, "too_close_to_tell": 1}, "mean_difference": -1.5, "mean_absolute_difference_as_percent_of_the_mean_size": 8.7, "mean_absolute_difference_in_changes_between_members_as_percent_of_their_mean_size": null}}}]}